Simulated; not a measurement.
{"series": "Core levels after adsorption of fluorinating gases on bare Mo(110)", "what_changes": "the gas", "about": "These values are gathered from the members' own records, and the series may have further members that aren't given here. A pair of members is compared in the methods that have both. The methods disagree on it if two put it in opposite orders, each by more than any stated margin, and it's otherwise too close to tell if one is within that margin. Signs are counted likewise. A percentage is null where the mean size is within the margin. Agreement between methods doesn't show that they're right.", "quantities": [{"quantity": "F 1s binding energy from the Fermi level, in eV", "methods_and_checks": ["Plane-wave PAW DFT in VASP 6.6.1, as the difference of total energies with and without a core hole, corrected on a surface for the hole's periodic images. Each functional takes the same structure, which r²SCAN+rVV10 in our DFT code relaxed, mostly from a learned potential's proposal. Each element's binding energies are tied to one measured line, so the functionals' agreement on their size shows little, and it's their changes between members that test them. The runs have a frozen core, and on our test molecules r²SCAN's 2p shifts of Al, Si, P and S were on average 6 to 7% larger than all-electron PySCF's, by up to 0.6 eV, and some metals' were off by as large a share or more. A small shift whose initial- and final-state parts nearly cancel can be off by a larger one. A member with unlike atoms of an element gives the sort that its note names. Unless the quantity names an element, that atom can be of another element from one member to the next, as the one that binds comes first. Outside metals each face has its own zero, its vacuum level, so a change of binding energy between faces includes that of their potentials, and spectra wouldn't show it as it stands. Members can differ in their site and coverage, and their own records have the known errors."], "members": [{"member": "HF", "note": "1s of F in HF, bonded to H, and to Mo of the surface; its sort is unchecked against measurements", "r²SCAN": 686.1, "RPBE": 686.04, "PBEsol": 686.04}, {"member": "NF3", "note": "1s of F in NF3, bonded to N; its sort is unchecked against measurements", "r²SCAN": 686.03, "RPBE": 685.93, "PBEsol": 685.99}], "agreement": {"margin": 0.1, "all methods": {"on_each_member's_sign": {"agree": 2, "disagree": 0}, "on_each_pair's_order": {"agree": 0, "disagree": 0, "too_close_to_tell": 1}}, "RPBE against r²SCAN": {"on_each_member's_sign": {"agree": 2, "disagree": 0}, "on_each_pair's_order": {"agree": 0, "disagree": 0, "too_close_to_tell": 1}, "mean_difference": -0.08, "mean_absolute_difference_as_percent_of_the_mean_size": 0.0, "mean_absolute_difference_in_changes_between_members_as_percent_of_their_mean_size": null}, "PBEsol against r²SCAN": {"on_each_member's_sign": {"agree": 2, "disagree": 0}, "on_each_pair's_order": {"agree": 0, "disagree": 0, "too_close_to_tell": 1}, "mean_difference": -0.05, "mean_absolute_difference_as_percent_of_the_mean_size": 0.0, "mean_absolute_difference_in_changes_between_members_as_percent_of_their_mean_size": null}}}, {"quantity": "shift of the named atom's line from the free molecule's, in eV", "methods_and_checks": ["Plane-wave PAW DFT in VASP 6.6.1, as the difference of total energies with and without a core hole, corrected on a surface for the hole's periodic images. Each functional takes the same structure, which r²SCAN+rVV10 in our DFT code relaxed, mostly from a learned potential's proposal. Each element's binding energies are tied to one measured line, so the functionals' agreement on their size shows little, and it's their changes between members that test them. The runs have a frozen core, and on our test molecules r²SCAN's 2p shifts of Al, Si, P and S were on average 6 to 7% larger than all-electron PySCF's, by up to 0.6 eV, and some metals' were off by as large a share or more. A small shift whose initial- and final-state parts nearly cancel can be off by a larger one. A member with unlike atoms of an element gives the sort that its note names. Unless the quantity names an element, that atom can be of another element from one member to the next, as the one that binds comes first. Outside metals each face has its own zero, its vacuum level, so a change of binding energy between faces includes that of their potentials, and spectra wouldn't show it as it stands. Members can differ in their site and coverage, and their own records have the known errors."], "members": [{"member": "HF", "note": "1s of F in HF, bonded to H, and to Mo of the surface; counted from free HF's F bonded to H; its sort is unchecked against measurements", "r²SCAN": -3.57, "RPBE": -3.83, "PBEsol": -3.53}, {"member": "NF3", "note": "1s of N in NF3, bonded to 3 F, and to Mo of the surface; counted from free NF3's N bonded to 3 F; its sort is unchecked against measurements", "r²SCAN": -4.77, "RPBE": -4.98, "PBEsol": -4.76}], "agreement": {"margin": 0.1, "all methods": {"on_each_member's_sign": {"agree": 2, "disagree": 0}, "on_each_pair's_order": {"agree": 1, "disagree": 0}}, "RPBE against r²SCAN": {"on_each_member's_sign": {"agree": 2, "disagree": 0}, "on_each_pair's_order": {"agree": 1, "disagree": 0}, "mean_difference": -0.235, "mean_absolute_difference_as_percent_of_the_mean_size": 5.6, "mean_absolute_difference_in_changes_between_members_as_percent_of_their_mean_size": 4.2}, "PBEsol against r²SCAN": {"on_each_member's_sign": {"agree": 2, "disagree": 0}, "on_each_pair's_order": {"agree": 1, "disagree": 0}, "mean_difference": 0.025, "mean_absolute_difference_as_percent_of_the_mean_size": 0.6, "mean_absolute_difference_in_changes_between_members_as_percent_of_their_mean_size": 2.5}}}, {"quantity": "shift from the substrate's own line, of a surface atom that the species has changed, in eV", "methods_and_checks": ["Plane-wave PAW DFT in VASP 6.6.1, as the difference of total energies with and without a core hole, corrected on a surface for the hole's periodic images. Each functional takes the same structure, which r²SCAN+rVV10 in our DFT code relaxed, mostly from a learned potential's proposal. Each element's binding energies are tied to one measured line, so the functionals' agreement on their size shows little, and it's their changes between members that test them. The runs have a frozen core, and on our test molecules r²SCAN's 2p shifts of Al, Si, P and S were on average 6 to 7% larger than all-electron PySCF's, by up to 0.6 eV, and some metals' were off by as large a share or more. A small shift whose initial- and final-state parts nearly cancel can be off by a larger one. A member with unlike atoms of an element gives the sort that its note names. Unless the quantity names an element, that atom can be of another element from one member to the next, as the one that binds comes first. Outside metals each face has its own zero, its vacuum level, so a change of binding energy between faces includes that of their potentials, and spectra wouldn't show it as it stands. Members can differ in their site and coverage, and their own records have the known errors."], "members": [{"member": "HF", "note": "3d5/2 of surface Mo bonded to 10 Mo, and to F of the species; its sort is unchecked against measurements", "r²SCAN": -0.07, "RPBE": -0.1, "PBEsol": -0.08}, {"member": "NF3", "note": "3d5/2 of surface Mo bonded to 10 Mo, and to N of the species; its sort is unchecked against measurements", "r²SCAN": -0.21, "RPBE": -0.22, "PBEsol": -0.21}], "agreement": {"margin": 0.1, "all methods": {"on_each_member's_sign": {"agree": 1, "disagree": 0, "too_close_to_tell": 1}, "on_each_pair's_order": {"agree": 1, "disagree": 0}}, "RPBE against r²SCAN": {"on_each_member's_sign": {"agree": 1, "disagree": 0, "too_close_to_tell": 1}, "on_each_pair's_order": {"agree": 1, "disagree": 0}, "mean_difference": -0.02, "mean_absolute_difference_as_percent_of_the_mean_size": 14.3, "mean_absolute_difference_in_changes_between_members_as_percent_of_their_mean_size": 14.3}, "PBEsol against r²SCAN": {"on_each_member's_sign": {"agree": 1, "disagree": 0, "too_close_to_tell": 1}, "on_each_pair's_order": {"agree": 1, "disagree": 0}, "mean_difference": -0.005, "mean_absolute_difference_as_percent_of_the_mean_size": 3.6, "mean_absolute_difference_in_changes_between_members_as_percent_of_their_mean_size": 7.1}}}]}